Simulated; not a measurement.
{"formula": "Ar", "space_group": "P6_3/mmc", "property": "Bader charges", "method": {"name": "r²SCAN+rVV10, with Bader's analysis of the density", "program": "our DFT code", "known_error": "In our tests on over 100 crystals, our DFT code's and VASP's mean charges of an element differed by 0.01 e in the median, and by about 0.3 e at most, in perchlorates, where our DFT code's match a calculation with all the electrons."}, "notes": ["A Bader charge is not an oxidation state: in a salt it's usually smaller, and in an alloy it also counts how the atoms share the space.", "Our own script averages the atoms' charges, and gives any maximum of the density on a bond between two like atoms of a non-metal or metalloid to those atoms.", "The remaining notes are on the crystal's structure and ground state.", "In a crystal of molecules, the gap in r²SCAN+rVV10 was typically 35 to 45% narrower than by G₀W₀ in our tests."], "structure": {"cell": {"a": 3.666, "c": 5.987}, "sites": [["Ar", "2c", "1/3", "2/3", 0.25]], "relaxed_in": "r²SCAN+rVV10", "starting_structure": "a calculated one from the Materials Project"}, "values": {"mean_charges_e": {"Ar": 0.0}, "mean_basin_volumes_Å3": {"Ar": 33.8}}, "ground_state": {"method": "r²SCAN+rVV10", "program": "our DFT code", "energy_above_hull_meV_per_atom": 0, "magnetic_order": "none"}, "notes_on_the_results": {"notes": ["The basins leave out 3% of the cell, where the density is under 0.001 electrons per bohr³."]}, "run_times": {"this_property": ["Our DFT code, r²SCAN+rVV10 single point with Bader charges (2 atoms, 700 k-points): 6 s on 4 vCPUs (Intel Xeon)."]}}